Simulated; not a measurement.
{"film": "amorphous InGaZnO₄", "defect": "an oxygen vacancy", "method": "Plane-wave PAW DFT in VASP 6.6.1, with the potentials In_d, Ga_d_GW, Zn, O and H, at 450 eV, in a periodic amorphous cell of about 72 metal atoms, made self-consistent at the one k-point (¼, ¼, ¼). Each run begins with a rough one in PBEsol, which in a charged cell gives a BRMIX warning, as it starts from neutral atoms. Every run is a single point at a structure that r²SCAN relaxed in our DFT code, in a cell that a learned potential had quenched. A defect's structure is a minimum from a search about one site. It needn't be the lowest there, nor its charge the stable one. The cell has one defect for about 100 O, and a uniform background cancels any charge. Its O are matched to the perfect film's by the least movement, which also names any vacant site, and a distance from the defect is from the nearest of that site and its H. The O K edge is the absorption of X-rays by one O's 1s electron, in the dipole approximation, as the mean of three polarisations. The cell is made self-consistent, without spin, with a whole 1s electron or half of one taken from that O and from the cell, in the meta-GGA r²SCAN or LAK. With that density held, the empty levels are found at four special k-points. A line's energy is its level, plus the cost in total energy of the whole hole in the same functional, plus one constant for each method, which puts crystalline ZnO's highest peak at 537.6 eV, the median of seven published spectra, which span 1.1 eV. Lines are Gaussians, 1 eV wide at half height, and there are no vibrations or excitations of a second electron. Everything is for 528 to 548 eV. The edge is where the cross-section first reaches 0.25 Mb, the mean energy is weighted by it, and a peak is a maximum that stands out by 3% of the highest. An initial-state shift is the depth of r²SCAN's 1s level with no hole, less the mean in the perfect cell. For that, the levels of the half of the atoms that lie furthest from the defect are aligned with the perfect cell's. The O is the hydroxyl's, or at a vacancy the one within 4 Å whose level the vacancy changes most, up or down. It's compared with the O at the same site of the perfect film. A film's spectrum would be the mean over all its O. In, Ga and Zn count as bonded to O within 2.65, 2.35 and 2.5 Å, and to H within 2.45, 2.2 and 2.25, and H to O within 1.3.", "film's_making": "The film is modelled by 8 cubic, periodic and stoichiometric cells of 168 atoms, with no surface and no hydrogen of their own. A learned potential cooled each from a melt, at 10 K/ps from 1,900 to 700 K, at no pressure. r²SCAN relaxed the cells to zero pressure, though a cube keeps a shear stress of about 1 GPa, and aged them: it put a vacancy (neutral, and +2) or a proton at each O, or a hydride beside each metal atom, relaxed, undid that and relaxed again, and kept any form that was over 0.04 eV lower with no O–O or metal–metal bond. A wider search can still find lower ones. A sputtered or ALD film isn't made so, and its structure may differ.", "known_errors": "At three sites in r²SCAN with a whole hole, a 3×3×3 mesh in place of the four k-points changed the cross-section by 1% on average, and moved the edge and peaks by at most 0.1 eV, though a faint peak can come or go. No larger cell was tried, and no second code has repeated a spectrum.", "lab_check": "Six measured peaks of crystalline β-Ga₂O₃, In₂O₃ and Mg(OH)₂ were compared with our nearest ones. On the scale that we had fixed beforehand, from the highest peaks of ZnO and MgO, r²SCAN's with a whole hole were 1.0 eV off on average, or 30% of the peaks' spacing, which misses our bar of 15%. That matched different peaks of MgO, so after seeing the spectra we set the scale here on ZnO alone. On it the miss is 0.5 eV (15%) with a whole hole in either functional, which is no fresh test. Half a hole does as well on the oxides, but gives no separate first peak in the hydroxide. The heights weren't checked, and we found no measured spectrum of a film like these or of a defect.", "series": "O K edges: oxygen vacancies in amorphous InGaZnO₄", "cell": {"name": "cell 4, site 162", "atoms_with_no_defect": "In24 Ga24 Zn24 O96", "side_Å": 12.96, "film's_density_g/cm³": 5.84}, "charge": "0", "metals_about_the_vacant_site_in_the_perfect_film": "InGaZn", "atoms_within_4_Å_of_the_defect_or_described_below,_by_their_numbers_in_this_cell,_xyz_in_Å": "the vacant site: 0.00 0.00 0.00; Zn 56: -0.18 -1.64 0.35; Ga 26: -1.21 -0.14 -1.25; O 78: 1.38 -1.29 1.50; O 95: 1.97 1.11 -1.08; In 6: -0.16 1.40 2.12; Ga 27: 0.60 2.31 -1.15; O 112: -0.78 1.51 -2.06; In 12: 2.78 0.05 0.72; O 148: -2.06 -1.61 1.33; O 128: 1.08 -1.89 -2.00; O 159: 0.28 2.90 0.60; Ga 28: 2.13 -0.40 -2.14; O 79: -3.06 0.05 -0.68; O 157: -2.25 1.41 1.80; O 74: 2.03 1.54 2.01; O 86: -1.65 -1.33 -2.67; O 119: -0.39 -0.23 3.45; Ga 41: -3.27 -0.10 1.29; O 98: -0.88 -3.45 -0.26; O 101: 3.45 -1.00 -0.94; Ga 46: 1.21 -1.38 3.32", "about_this_form": ["In r²SCAN this form's highest filled level lies 0.3 to 0.7 eV under the conduction edge. ", "The film doesn't go back once this defect is undone, so its changes include a lasting rearrangement."], "O": "atom 78", "is": "the most changed O within 4 Å", "neighbours_(and_how_many_O_each_metal_has)": "Ga at 1.82 Å (4 O), Zn at 1.97 Å (3 O), In at 2.09 Å (5 O)", "from_the_defect_Å": 2.41, "in_the_perfect_film": "Ga at 1.85 Å (4 O), Zn at 2.05 Å (5 O), In at 2.16 Å (5 O), Zn at 2.23 Å (4 O)", "moved_from_there_Å": 0.65, "initial-state_shift_in_r²SCAN_eV": 0.13, "of_which_the_change_from_the_perfect_film_eV": -0.62, "absorption_in_the_perfect_film": {"cross-section_in_Mb_at_every_0.5_eV_from_528_eV": {"r²SCAN, whole hole": "0.00 0.00 0.00 0.00 0.00 0.00 0.02 0.08 0.18 0.31 0.56 0.88 1.07 1.26 1.29 1.07 0.94 0.89 0.81 0.74 0.65 0.53 0.50 0.51 0.50 0.44 0.39 0.43 0.48 0.48 0.44 0.37 0.32 0.30 0.29 0.29 0.30 0.31 0.31 0.32 0.32", "r²SCAN, half a hole": "0.00 0.00 0.00 0.00 0.00 0.01 0.03 0.10 0.21 0.35 0.54 0.70 0.87 1.09 1.31 1.37 1.23 1.14 1.09 0.97 0.81 0.70 0.70 0.69 0.62 0.53 0.51 0.54 0.60 0.64 0.57 0.46 0.39 0.37 0.35 0.34 0.35 0.35 0.35 0.35 0.36", "LAK, whole hole": "0.00 0.00 0.00 0.00 0.00 0.00 0.02 0.09 0.17 0.30 0.58 0.89 1.09 1.30 1.29 1.03 0.88 0.81 0.75 0.70 0.63 0.51 0.48 0.49 0.48 0.43 0.37 0.40 0.45 0.46 0.43 0.37 0.32 0.29 0.29 0.30 0.30 0.31 0.31 0.31 0.32"}, "peaks_in_eV_(and_Mb)": {"r²SCAN, whole hole": "534.8 (1.32), 542.3 (0.48)", "r²SCAN, half a hole": "535.3 (1.38), 542.5 (0.64)", "LAK, whole hole": "534.7 (1.35), 542.4 (0.46)"}, "edge_eV": {"r²SCAN, whole hole": 532.32, "r²SCAN, half a hole": 532.17, "LAK, whole hole": 532.35}, "mean_energy_eV": {"r²SCAN, whole hole": 538.3, "r²SCAN, half a hole": 538.58, "LAK, whole hole": 538.27}}, "absorption_with_the_defect": {"cross-section_in_Mb_at_every_0.5_eV_from_528_eV": {"r²SCAN, whole hole": "0.00 0.00 0.00 0.00 0.00 0.01 0.06 0.15 0.25 0.40 0.57 0.70 0.96 1.15 1.19 1.17 1.06 0.87 0.70 0.61 0.58 0.55 0.52 0.47 0.40 0.35 0.34 0.34 0.32 0.30 0.32 0.38 0.43 0.42 0.41 0.42 0.43 0.42 0.42 0.40 0.36", "r²SCAN, half a hole": "0.00 0.00 0.00 0.00 0.01 0.04 0.11 0.19 0.28 0.37 0.42 0.53 0.75 1.04 1.31 1.42 1.39 1.15 0.88 0.78 0.78 0.80 0.73 0.61 0.50 0.45 0.44 0.42 0.38 0.38 0.42 0.47 0.46 0.44 0.47 0.49 0.48 0.47 0.46 0.42 0.39", "LAK, whole hole": "0.00 0.00 0.00 0.00 0.00 0.02 0.07 0.16 0.26 0.42 0.56 0.70 0.99 1.18 1.18 1.12 0.98 0.80 0.65 0.58 0.56 0.55 0.52 0.46 0.39 0.33 0.32 0.32 0.31 0.29 0.31 0.36 0.41 0.41 0.40 0.42 0.43 0.42 0.41 0.39 0.35"}, "peaks_in_eV_(and_Mb)": {"r²SCAN, whole hole": "535.1 (1.19), 544.1 (0.44)", "r²SCAN, half a hole": "535.7 (1.43), 545.6 (0.49)", "LAK, whole hole": "534.7 (1.19), 545.9 (0.43)"}, "edge_eV": {"r²SCAN, whole hole": 532.0, "r²SCAN, half a hole": 531.81, "LAK, whole hole": 531.97}, "mean_energy_eV": {"r²SCAN, whole hole": 538.53, "r²SCAN, half a hole": 538.72, "LAK, whole hole": 538.5}}, "change_from_the_perfect_film_eV": {"edge": {"r²SCAN, whole hole": -0.32, "r²SCAN, half a hole": -0.36, "LAK, whole hole": -0.38}, "mean energy": {"r²SCAN, whole hole": 0.23, "r²SCAN, half a hole": 0.14, "LAK, whole hole": 0.22}}, "run_times": ["r²SCAN ground state, with core levels and field gradients, in VASP, 2 runs (167 to 168 atoms): 544 to 1,881 s each on 16 vCPUs (AMD EPYC, Intel Xeon).", "r²SCAN single point with a core hole, and its absorption at that density, in VASP, 2 runs (167 to 168 atoms): 2,165 to 2,997 s each on 16 vCPUs (AMD EPYC).", "r²SCAN single point with half a core hole, and its absorption at that density, in VASP, 2 runs (167 to 168 atoms): 1,757 to 2,694 s each on 16 vCPUs (AMD EPYC).", "LAK single point with a core hole, and its absorption at that density, in VASP, 2 runs (167 to 168 atoms): 3,240 to 3,502 s each on 16 vCPUs (AMD EPYC).", "LAK ground state, with core levels and field gradients, in VASP, 2 runs (167 to 168 atoms): 727 to 911 s each on 16 vCPUs (AMD EPYC, Intel Xeon)."]}